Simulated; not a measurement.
{"formula": "Na4P4O12·4H2O", "space_group": "P-1", "property": "Seebeck coefficient against doping and temperature", "of": {"carriers": "holes"}, "method": {"name": "Boltzmann equation at a constant relaxation time, on HSE06's bands with spin–orbit coupling, as our own script fitted them to its levels and r²SCAN's", "program": "The DFT code and BoltzTraP2 26.3.1", "known_error": "In our only tests with gaps over 1 eV in r²SCAN, on three oxides and TiCoSb, whose gaps reach 2.2 eV, it fell short of all 14 measured coefficients, typically by a third. Our checks add no k-points between the lines that a note describes, so a value can occasionally be off by several times what they show, above all where many bands cross near an edge, as in a supercell."}, "notes": ["Each mass is that of one parabolic band with as many holes and the same conductivity or Seebeck coefficient.", "The values without an axis are for grains of all orientations side by side. In so low a symmetry the axes are the conductivity's principal ones, which are found anew at each doping and temperature.", "While one sign of carrier conducts, the coefficient depends on how the relaxation time changes with energy, and not on its length. The second set of values has scattering in proportion to the density of states, which in doped crystals missed measurements by more, nearly always falling short, and sometimes had the wrong sign.", "Doping only moves the Fermi level in the static crystal's bands, which is crude at 10²¹ per cm³. Phonon drag and polarons are left out, and whether the crystal can be so doped or so heated isn't calculated.", "The remaining notes are on the crystal's structure and ground state.", "A real form can lie above another if it is made at high pressure or temperature. DFT can also misrank two forms, as r²SCAN puts rutile above anatase, and hcp Co above bcc.", "The gap in r²SCAN is typically 20 to 30% too narrow, by our tests."], "caution": "Some of these results are doubtful; see the notes after them.", "values": {"net_doping_per_cm3": [1e+18, 1e+19, 1e+20, 1e+21], "seebeck_coefficient_microvolt_per_K": {"300 K": [734, 536, 338, 141], "600 K": [785, 587, 388, 188], "900 K": [816, 618, 419, 220]}, "seebeck_coefficient_with_scattering_by_density_of_states_microvolt_per_K": {"300 K": [709, 510, 312, 114], "600 K": [769, 570, 372, 172], "900 K": [801, 602, 404, 204]}, "seebeck_coefficient_by_axis_microvolt_per_K": {"best conducting": {"300 K": [731, 533, 334, 133], "600 K": [776, 577, 379, 177], "900 K": [800, 601, 402, 201]}, "second": {"300 K": [742, 544, 347, 159], "600 K": [802, 604, 405, 206], "900 K": [830, 632, 433, 234]}, "third": {"300 K": [740, 542, 344, 148], "600 K": [809, 610, 412, 217], "900 K": [902, 704, 507, 317]}}, "conductivity_over_relaxation_time_1e18_per_ohm_m_s": {"300 K": [0.0014, 0.014, 0.13, 1.1], "600 K": [0.00069, 0.0069, 0.068, 0.6], "900 K": [0.00047, 0.0047, 0.047, 0.43]}, "conductivity_over_relaxation_time_by_axis_1e18_per_ohm_m_s": {"best conducting": {"300 K": [0.0029, 0.029, 0.28, 2.2], "600 K": [0.0014, 0.014, 0.13, 1.2], "900 K": [0.00088, 0.0088, 0.087, 0.79]}, "second": {"300 K": [0.0011, 0.011, 0.1, 0.82], "600 K": [0.0006, 0.006, 0.059, 0.54], "900 K": [0.00044, 0.0044, 0.044, 0.41]}, "third": {"300 K": [0.0002, 0.0019, 0.019, 0.15], "600 K": [0.00011, 0.0011, 0.01, 0.094], "900 K": [9.3e-05, 0.00093, 0.0092, 0.089]}}, "fermi_level_below_the_valence_band_top_eV": {"300 K": [-0.18, -0.12, -0.06, 0.01], "600 K": [-0.41, -0.29, -0.17, -0.05], "900 K": [-0.65, -0.47, -0.29, -0.1]}, "conductivity_mass_in_electron_masses": {"300 K": [20, 21, 21, 26], "600 K": [41, 41, 41, 47], "900 K": [60, 60, 60, 66]}, "seebeck_mass_in_electron_masses": {"300 K": [6.5, 6.5, 6.4, 5.6], "600 K": [4.8, 4.8, 4.7, 4.3], "900 K": [4.0, 4.0, 4.0, 3.8]}, "highest_power_factor_over_relaxation_time_1e10_W_per_m_K2_s": {"300 K": 2.4, "600 K": 2.1, "900 K": 2.1}, "doping_at_that_power_factor_per_cm3": {"300 K": 5e+20, "600 K": 9e+20, "900 K": 1e+21}, "seebeck_coefficient_at_that_power_factor_microvolt_per_K": {"300 K": 196, "600 K": 198, "900 K": 220}, "gap_of_these_bands_eV": 7.12}, "structure": {"cell": {"a": 6.319, "b": 6.64, "c": 9.478, "alpha": 93.38, "beta": 103.51, "gamma": 107.63}, "sites": [["Na", "2i", 0.0709, 0.1696, 0.3683], ["Na", "2i", 0.2592, 0.4435, 0.0938], ["H", "2i", 0.1706, 0.8711, 0.0682], ["H", "2i", 0.2084, 0.7854, 0.926], ["H", "2i", 0.2108, 0.3402, 0.7724], ["H", "2i", 0.3295, 0.1932, 0.8469], ["P", "2i", 0.2475, 0.7266, 0.4103], ["P", "2i", 0.489, 0.9019, 0.7142], ["O", "2i", 0.0716, 0.8316, 0.4179], ["O", "2i", 0.1447, 0.7379, 0.0076], ["O", "2i", 0.1773, 0.5122, 0.3257], ["O", "2i", 0.3006, 0.9055, 0.7831], ["O", "2i", 0.2957, 0.1263, 0.1985], ["O", "2i", 0.3269, 0.3392, 0.8594], ["O", "2i", 0.3904, 0.7186, 0.5741], ["O", "2i", 0.4556, 0.8806, 0.356]], "relaxed_in": "r²SCAN", "starting_structure": "a measured one from the Crystallography Open Database"}, "ground_state": {"method": "r²SCAN", "program": "dft", "energy_above_hull_meV_per_atom": 31, "magnetic_order": "none"}, "notes_on_the_results": {"notes": ["The holes are so heavy that they may hop rather than move in bands, which the calculation assumes.", "The bands are r²SCAN's, corrected by a fit to HSE06's own levels at 40 k-points. Near the edges the fit misses a point that is left out of it by about 6 meV, on average.", "The bands have a gap of 7.12 eV, against a gap of 5.96 eV in r²SCAN with spin–orbit coupling.", "Within 0.3 eV of their top, the valence bands have maxima at the zone-boundary point k = (0, 0.5, −0.5) (one valley), at the zone-boundary point k = (0, 0.5, 0) (one valley, 0.08 eV lower) and at the zone-boundary point k = (0, 0, 0.5) (one valley, 0.29 eV lower). Here k is in the reciprocal axes of the conventional cell. Valleys with a barrier of under 15 meV between them count as one. Where two bands cross, the interpolation can make the crossing look like a valley.", "The sums count the calculated bands' states within 1.2 eV of the band edges, with BoltzTraP2's limit on the Fermi function's argument (fd._FD_XMAX) set to 60. For the second set, our script finds the mean squared velocity at each energy in bins of 0.005 meV, on up to eight randomly shifted k-meshes.", "BoltzTraP2 interpolated the bands from 996 k-points that symmetry leaves distinct, and misses further points near the edges by about 1 meV. The crystal's lattice planes lie up to 9.1 Å apart, so each k-point near a band edge was put on a line of 16 across the zone, at right angles to those planes. As a check, the sums were repeated with lines of half as many, and with a Fourier series that is smoother from one line to the next, each time with other random shifts. That changes the given tables of Seebeck coefficients and conductivities by 1% or less, with a coefficient's size taken as at least 86 μV/K and at most 500.", "The highest power factor is sought among the dopings of 10¹⁷ to 10²¹ per cm³ that give the coefficient the carriers' own sign, and leave the Fermi level within 0.5 eV of the gap. At 900 K it is still rising at one of those limits.", "The remaining notes are on the crystal's structure and ground state.", "The crystal lies 31 meV per atom above another structure of this formula, a measured one (COD 8000213) in space group P2_1/c."]}, "run_times": {"this_property": ["r²SCAN+SOC single point with band energies, 5 runs (32 atoms, 24 k-points): from 26 s (bands at 10 k-points) to 78 s (bands at 56 k-points) on 16 vCPUs (Intel Xeon), summing to 4.7 min.", "Gaussian-process model of a hybrid's correction to the bands, 3 runs: 2 to 3 s each on 4 vCPUs (Intel Xeon), summing to 8 s.", "HSE06+SOC single point with band energies, 4 runs (32 atoms, 18 k-points, light settings): from 98 s to 2.3 min (both of those: bands at 9 k-points) on 32 vCPUs (Intel Xeon), summing to 8.0 min.", "r²SCAN+SOC single point with band energies, 9 runs (32 atoms, 24 k-points): from 2.2 min to 4.4 min (both of those: bands at 96 k-points) on 16 vCPUs (Intel Xeon), summing to 26 min.", "BoltzTraP2, band interpolation and Boltzmann transport, 3 runs (32 atoms, 16 bands): from 25 s (500 irreducible k-points) to 35 s (996 irreducible k-points) on 4 vCPUs (AMD EPYC), summing to 92 s.", "BoltzTraP2, band interpolation and search for valleys (32 atoms, 16 bands, 140 irreducible k-points): 5 s on 4 vCPUs (AMD EPYC).", "Together these used 12 vCPU-hours."]}}